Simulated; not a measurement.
{"formula": "LuMg2MnH8", "space_group": "P-3m1", "property": "effective masses", "method": {"name": "r²SCAN without spin–orbit coupling or phonons, as the bare bands' conductivity masses, averaged over each edge's carriers at 300 K", "program": "The DFT code and BoltzTraP2 26.3.1", "known_error": "We have no test on the edges of a gap that may lie between d levels, whose masses depend strongly on the functional."}, "notes": ["A carrier's mass is the harmonic mean over directions.", "The distance to the next band is the least at one k-point, among the states within 0.1 eV of the edge.", "Coordinates of k are in the reciprocal axes of the conventional cell.", "The remaining notes are on the crystal's structure and ground state.", "The gap in r²SCAN is typically 20 to 30% too narrow, by our tests."], "caution": "Some of these results are doubtful; see the notes after them.", "values": {"electron_mass_mₑ": 0.63, "electron_masses_by_direction_mₑ": {"in the ab plane": 0.52, "along c": 1.2}, "electron_density_of_states_mass_mₑ": 1.1, "effective_density_of_conduction_states_at_300_K_per_cm3": 2.9e+19, "conduction_bottom_at": "A", "distance_to_the_next_conduction_band_eV": 0.0, "hole_mass_mₑ": 2.9, "hole_masses_by_direction_mₑ": {"in the ab plane": 3.7, "along c": 2.1}, "hole_density_of_states_mass_mₑ": 13, "effective_density_of_valence_states_at_300_K_per_cm3": 1.2e+21, "valence_top_at": "near k = (0.25, 0.25, 0.5)", "distance_to_the_next_valence_band_eV": 0.0}, "structure": {"cell": {"a": 4.459, "c": 5.712}, "sites": [["Lu", "1a", 0, 0, 0], ["Mg", "2d", "1/3", "2/3", 0.3755], ["Mn", "1b", 0, 0, 0.5], ["H", "2d", "1/3", "2/3", 0.0362], ["H", "6i", 0.1648, 0.8352, 0.6724]], "relaxed_in": "r²SCAN", "starting_structure": "a calculated one from the Alexandria database"}, "ground_state": {"method": "r²SCAN", "program": "dft", "energy_above_hull_meV_per_atom": 37, "magnetic_order": "none"}, "notes_on_the_results": {"notes": ["Two bands meet at the conduction bottom, to within 5 meV.", "HSE06 puts the valence top at L, so the holes' masses may differ from these."]}, "run_times": {"this_property": ["r²SCAN single point with band energies, 3 runs (12 atoms, 100 k-points): from 6 s (bands at 1 k-point) to 14 s (bands at 140 k-points) on 4 vCPUs (Intel Xeon), summing to 30 s.", "r²SCAN single point with band energies, 4 runs (12 atoms, 100 k-points): from 5 s (bands at 254 k-points) to 10 s (bands at 320 k-points) on 16 vCPUs (Intel Xeon), summing to 30 s.", "BoltzTraP2, band interpolation and Boltzmann transport (12 atoms, 5 bands, 697 irreducible k-points): 33 s on 4 vCPUs (Intel Xeon).", "Together these used 12 vCPU-minutes."]}}